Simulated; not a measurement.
{"formula": "VCu2", "space_group": "P6/mmm", "property": "orbital make-up of the electronic states", "method": {"name": "r²SCAN, with Löwdin's projections of the states", "program": "our DFT code", "known_error": "In our tests on 61 crystals, our DFT code and VASP agreed within 0.05 eV on a centre and 1 point on a share nine times in ten, but another choice of orbitals often changes a share by 10 to 60% of itself, and typically moves a centre by 0.1 eV, or by 0.3 for an early metal's d and 0.7 for a metal's p."}, "notes": ["Our DFT code projects the states on free atoms' orbitals, made orthogonal by Löwdin's method, and our own script averages over energy, so counts and shares are approximate.", "A shell's centre is the mean energy of the middle 80% of its filled states, over all its element's atoms, and its marks are the means around their 10% and 90% points. Its count includes its share of the bonds, so a formally empty shell has one too.", "Energies are from the Fermi level, and states are counted down to −12 eV, or −17 for V 3d. A shell may have gaps between its marks, so its centre is a mean and needn't be a level. Weight in a distant band can pull a mark far out, and the centre too.", "Densities of states are of both spins, and are converged to about 5%, except beside narrow peaks and in dips. Those at the Fermi level are averaged over about 0.1 eV, so beside a steep edge they take in its tail.", "The rest of the states lies in shells that aren't named, such as most elements' outer s, or in no orbital, as between the atoms. Most metals' empty p shells aren't projected on, so their neighbours' counts and shares take in part of that weight."], "caution": "The crystal's structure or ground state is in some doubt; see the notes after the results.", "values": {"filled_shells": {"V 3d": {"electrons_per_atom": 4.1, "centre_eV": -1.68, "lower_mark_eV": -4.6, "upper_mark_eV": -0.4}, "Cu 3d": {"electrons_per_atom": 9.7, "centre_eV": -3.46, "lower_mark_eV": -4.7, "upper_mark_eV": -2.2}}, "states_at_the_fermi_level_per_eV_per_atom": 0.28, "mean_states_per_eV_per_atom_in_ranges_from_the_fermi_level": {"−1.5 to 0 eV": 0.81, "−0.3 to 0 eV": 0.37, "0 to 0.3 eV": 0.3, "0 to 1.5 eV": 0.73}, "shares_at_the_fermi_level_percent": {"V 3d": 74, "Cu 3d": 16, "the rest": 10}, "states_at_the_fermi_level_per_eV_per_atom_of_its_element": {"V 3d": 0.62, "Cu 3d": 0.065}}, "structure": {"cell": {"a": 4.16, "c": 2.432}, "sites": [["V", "1a", 0, 0, 0], ["Cu", "2d", "1/3", "2/3", 0.5]], "relaxed_in": "r²SCAN", "starting_structure": "a calculated one from the Alexandria database"}, "ground_state": {"method": "r²SCAN", "program": "our DFT code", "energy_above_hull_meV_per_atom": 53, "magnetic_order": "antiferromagnetic"}, "notes_on_the_results": {"notes": ["Within 1.5 eV of the Fermi level the density of states, per eV and atom and averaged over about 0.1 eV, is highest (1.13) at −0.65 eV. Within 1.5 eV of the Fermi level it is lowest (0.26) at +0.05 eV.", "The remaining notes are on the crystal's structure and ground state.", "Only some starts reach its moments, and DFT often gives such a metal moments that the real one lacks, so this one's may not be real."]}, "run_times": {"this_property": ["Our DFT code, r²SCAN single point with density of states (6 atoms, 700 k-points, 4,536-point k-mesh for the density of states, spin-polarised): 12 s on 16 vCPUs (AMD EPYC)."]}}